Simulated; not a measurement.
{"formula": "PbTh2N2", "space_group": "I4/mmm", "property": "electric field gradients and quadrupole couplings", "method": {"name": "r²SCAN", "program": "dft", "known_error": "In our tests on 74 crystals, none a known magnet or with a U, 83 quadrupole couplings lay typically 10% from the measured ones, but small ones can be far off, and in four salts with nearly degenerate d orbitals Fe's Mössbauer splittings were mostly 1.6 to 3 times too large."}, "notes": ["The gradients are for atoms at rest. Vzz is the tensor's principal value of largest size. A coupling is the size of eQVzz/h, for the isotope's tabulated quadrupole moment Q (Stone, IAEA, INDC(NDS)-0833, 2021).", "Spin–orbit coupling is left out, which can move the gradients at and beside Pb and Th. In our tests it moved some heavy elements' by next to nothing, and Bi's in Bi₂Se₃ by over half.", "We haven't compared a gradient at Pb and Th with measurement, so the known error doesn't cover it.", "The gradients are those of the magnetic state, whose order, uneven filling of the orbitals or slight distortion can give a site a gradient or an asymmetry that the structure's symmetry forbids. Where it makes a site's atoms differ, the largest is given. An NQR line leaves out the hyperfine field of that order, which would split it."], "caution": "Some of these results are doubtful; see the notes after them.", "values": {"sites": {"Pb": {"Vzz_1e21_V_per_m2": -86.4, "asymmetry": 0.0}, "Th": {"Vzz_1e21_V_per_m2": 22.4, "asymmetry": 0.0, "isotope": "229Th", "quadrupole_coupling_size_MHz": 1685, "highest_NQR_line_MHz": 505}, "N": {"Vzz_1e21_V_per_m2": 0.44, "asymmetry": 0.0, "Vzz_axis": "along c", "isotope": "14N", "quadrupole_coupling_size_MHz": 0.218, "highest_NQR_line_MHz": 0.163}}}, "structure": {"cell": {"a": 4.036, "c": 14.776}, "sites": [["Pb", "2a", 0, 0, 0], ["Th", "4e", 0, 0, 0.3285], ["N", "4d", 0, 0.5, 0.25]], "relaxed_in": "r²SCAN", "starting_structure": "a calculated one from the Alexandria database"}, "ground_state": {"method": "r²SCAN", "program": "dft", "energy_above_hull_meV_per_atom": 0, "magnetic_order": "antiferromagnetic", "kind_of_order_is_decided_in_this_method": false}, "notes_on_the_results": {"notes": ["By Löwdin's projections, N's p orbital along the axis of Vzz holds 1.37 electrons, and the two across it 1.34 each on average. These counts move charge from anions to cations, so they compare only between sites with like neighbours, and to about 0.03 electron. In our tests an imbalance of under 0.2 electron followed the gradient poorly.", "At Pb and Th, a coarser mesh of k-points may change the gradient by up to a quarter, or by 0.04 × 10²¹ V/m² where it is small.", "The remaining notes are on the crystal's structure and ground state.", "The magnetic order is undecided, since the lowest states are too close to rank with confidence. Only some starts reach its moments, and DFT often gives such a metal moments that the real one lacks, so this one's may not be real.", "Spin–orbit coupling takes the ground state's density of states at the Fermi level from 0.32 to 0.26 per eV per atom.", "The moments vanish in a run with spin–orbit coupling, so the magnetic order that is given may exist only without it."]}, "run_times": {"this_property": ["r²SCAN single point with electric field gradients, 2 runs (10 atoms, spin-polarised): 1.7 min (864 k-points) and 2.0 min (1,600 k-points) on 16 vCPUs (Intel Xeon).", "r²SCAN single point (10 atoms, 400 k-points, spin-polarised): 58 s on 16 vCPUs (Intel Xeon).", "Together these used 74 vCPU-minutes."]}}